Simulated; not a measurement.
{"formula": "TlPd2S3", "space_group": "R-3m", "property": "relaxed structure and formation energy", "method": {"name": "r²SCAN", "program": "our DFT code", "known_error": "On compounds other than oxides and halides in our tests, it missed measured formation enthalpies by 0.06 eV per atom and volumes by 1.6% on average. Its competing phases and elements may have used any of our builds. Put on one zero, their energies agreed within 0.13 meV per atom in nine of ten, but about one magnetic run in fifty ended in another state."}, "notes": ["A learned potential took the relaxation's first steps, and DFT finished it. No distortion of lower symmetry was looked for, except any that an order of spins or orbitals brings, so the crystal may be unstable against one.", "The values with spin–orbit coupling rest on a further run, with no atom moved. All the others leave it out. In our tests on six compounds, our DFT code and VASP differed by 0.01 eV per atom on average in the coupling's effect on the formation energy.", "The hull is built from a list of measured and predicted phases of these elements, in the same method. Most of those were relaxed by a learned potential and then loosely by DFT, which in a few left the potential's cell as it was.", "In our tests the cohesive energies of 22 transition metals missed by 0.4 eV per atom on average, and a compound carries its elements' errors in proportion.", "Without spin–orbit coupling, which lowers free atoms of Tl, Pb, Bi and Po, the cohesive energy is too high.", "A label such as Pd1 counts that element's sites, in the structure's order."], "caution": "Some of these results are doubtful; see the notes after them.", "values": {"formation_energy_eV_per_atom": -0.453, "energy_above_hull_meV_per_atom": 0, "cohesive_energy_eV_per_atom": 3.64, "band_gap_eV": 0.9, "gap_is_direct": false, "least_direct_gap_eV": 1.11, "density_g_per_cm3": 6.45, "volume_Å3_per_atom": 22.03, "magnetic_order": "none", "formation_energy_with_spin_orbit_eV_per_atom": -0.43, "band_gap_with_spin_orbit_eV": 0.87, "least_direct_gap_with_spin_orbit_eV": 1.09, "dimensions_of_bonding": 3, "is_polar": false, "nearest_neighbours_Å": {"Pd–S": 2.35, "Tl–Pd": 3.14}, "neighbours": {"Tl": "3 Pd at 3.14 Å and 3 S at 3.30 Å [6 more S at 3.70 Å]", "Pd1": "6 S at 2.39 Å [PdS₆ octahedron, angles 84 to 96°]", "Pd2": "4 S at 2.35 Å and 2 Tl at 3.14 Å [PdS₄ square, angles 86 to 94°]", "S": "3 Pd (2 at 2.35 and 1 at 2.39 Å) and 1 Tl at 3.30 Å"}, "shortest_distances_of_other_pairs_Å": {"Pd–Pd": 3.51}, "lowest_mixture_of_other_formulas": [{"formula": "Tl2Pd5S6", "space_group": "P2_1/c", "share_of_atoms": 0.689, "formation_energy_eV_per_atom": -0.479, "structure_is_by_analogy": true}, {"formula": "PdS2", "space_group": "Pbca", "share_of_atoms": 0.204, "formation_energy_eV_per_atom": -0.344, "structure_is_from": "the Materials Project"}, {"formula": "Tl4S3", "space_group": "P2_1/c", "share_of_atoms": 0.106, "formation_energy_eV_per_atom": -0.382, "structure_is_from": "the Materials Project"}], "energy_above_that_mixture_meV_per_atom": -12}, "structure": {"cell": {"a": 7.014, "c": 18.62}, "sites": [["Tl", "6c", 0, 0, 0.2045], ["Pd", "3a", 0, 0, 0], ["Pd", "9e", 0.5, 0, 0], ["S", "18h", 0.164, 0.836, 0.6009]], "relaxed_in": "r²SCAN", "before_relaxation": {"source": "a calculated one from the Alexandria database", "space_group": "R-3m", "cell": {"a": 7.096, "c": 18.695}, "sites": [["Tl", "6c", 0, 0, 0.2041], ["Pd", "3a", 0, 0, 0], ["Pd", "9e", 0.5, 0, 0], ["S", "18h", 0.1638, 0.8362, 0.6019]]}}, "notes_on_the_results": {"notes": ["Through its 3 S, Tl shares a face with 1 Pd, and corners with 6 Pd. Through its 6 S, Pd1 shares faces with 2 Tl, and edges with 6 Pd. Through its 4 S, Pd2 shares edges with 2 Pd, and corners with 4 Tl and 4 Pd (Pd–S–Pd 96°).", "The formation energy is relative to hcp Tl, fcc Pd (ferromagnetic in r²SCAN, unlike the real metal; the moments lower that metal by about 10 meV per Pd atom) and orthorhombic S₈.", "Another structure of this formula, one built by analogy with a form of TlPt₂S₃, in space group P-3m1, lies 2 meV per atom below the crystal, which counts as a tie, and its volume is about 2% smaller.", "No moments survive from a start with parallel spins.", "The band gap is indirect, from the zone-boundary point k = (0, 0, 1.5) to the zone-boundary point k = (0, 0.5, 1). The least direct gap lies at the zone-boundary point k = (0, 0.5, 1). Here k is in the reciprocal axes of the conventional cell.", "Without spin–orbit coupling, a narrow gap in r²SCAN of a compound of Sb, Te, Hg or Tl can be too wide as well as too narrow."]}, "run_times": {"relaxation_and_ground_state": ["The learned potential PET-MAD, first guess at the structure, which DFT may not use (12 atoms): 9 s on 4 vCPUs (AMD EPYC).", "Our DFT code, r²SCAN single point, 3 runs (12 atoms): from 10 s (4×4×4 k-mesh) to 21 s (50 k-points, spin-polarised) on 4 vCPUs (Intel Xeon), summing to 48 s.", "Our DFT code, r²SCAN relaxation (12 atoms, 4×4×4 k-mesh, 7 steps): 35 s on 4 vCPUs (Intel Xeon).", "Our DFT code, r²SCAN relaxation (12 atoms, 162 k-points, 2 steps): 9 s on 16 vCPUs (Intel Xeon).", "Our DFT code, r²SCAN single point with band energies (12 atoms, 108 k-points, bands at 61 k-points): 10 s on 16 vCPUs (Intel Xeon).", "Our DFT code, r²SCAN single point with band energies (12 atoms, 108 k-points, bands at 22 k-points): 15 s on 4 vCPUs (Intel Xeon).", "Our DFT code, r²SCAN+SOC single point with band energies (12 atoms, 4×4×4 k-mesh, bands at 10 k-points): 14 s on 16 vCPUs (Intel Xeon).", "Together these used 16 vCPU-minutes."]}}